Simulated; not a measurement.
{"formula": "C12H11N3O3", "space_group": "P-1", "property": "band gap", "method": {"name": "HSE06, without phonons or spin–orbit coupling, but for the values that name the coupling", "program": "dft", "known_error": ""}, "notes": ["Coordinates of k are in the reciprocal axes of the conventional cell."], "structure": {"cell": {"a": 8.097, "b": 8.431, "c": 8.766, "alpha": 96.59, "beta": 96.66, "gamma": 108.92}, "sites": [["C", "2i", 0.0113, 0.0312, 0.2817], ["C", "2i", 0.0155, 0.1917, 0.9321], ["C", "2i", 0.055, 0.6747, 0.4297], ["C", "2i", 0.0698, 0.456, 0.6965], ["C", "2i", 0.0943, 0.1018, 0.8379], ["C", "2i", 0.1663, 0.8488, 0.0937], ["C", "2i", 0.1943, 0.0712, 0.3063], ["C", "2i", 0.2456, 0.6998, 0.4585], ["C", "2i", 0.27, 0.9796, 0.213], ["C", "2i", 0.2804, 0.1446, 0.8613], ["C", "2i", 0.3231, 0.591, 0.3646], ["C", "2i", 0.3604, 0.5728, 0.8304], ["H", "2i", 0.0968, 0.2929, 0.0247], ["H", "2i", 0.2073, 0.9057, 0.6487], ["H", "2i", 0.227, 0.7788, 0.0213], ["H", "2i", 0.2752, 0.1713, 0.3997], ["H", "2i", 0.2999, 0.6019, 0.2417], ["H", "2i", 0.2592, 0.4576, 0.3738], ["H", "2i", 0.3184, 0.5474, 0.9415], ["H", "2i", 0.3729, 0.7028, 0.8173], ["H", "2i", 0.4119, 0.0097, 0.2344], ["H", "2i", 0.4647, 0.6325, 0.4071], ["H", "2i", 0.4852, 0.5522, 0.8238], ["O", "2i", 0.0294, 0.5549, 0.784], ["O", "2i", 0.236, 0.4546, 0.7047], ["O", "2i", 0.3426, 0.8132, 0.5646], ["N", "2i", 0.02, 0.2367, 0.4863], ["N", "2i", 0.0727, 0.8828, 0.6276], ["N", "2i", 0.4325, 0.1783, 0.8787]], "relaxed_in": "r²SCAN+rVV10", "starting_structure": "a measured one from the Crystallography Open Database"}, "values": {"band_gap_eV": 2.84, "gap_type": "indirect", "valence_top_at": "zone-boundary point k = (0.5, −0.5, 0)", "conduction_bottom_at": "zone-boundary point k = (0, 0.5, 0)", "least_direct_gap_eV": 2.87, "least_direct_gap_at": "zone-boundary point k = (0.5, −0.5, 0)", "band_gap_with_spin_orbit_eV": 2.84}, "ground_state": {"method": "r²SCAN+rVV10", "program": "dft", "energy_above_hull_meV_per_atom": 288, "band_gap_eV": 2.17, "magnetic_order": "none"}, "notes_on_the_results": {"notes": ["Spin–orbit coupling doesn't change the gap in r²SCAN on this structure, and so is taken not to change HSE06's.", "The remaining notes are on the crystal's structure and ground state.", "Its volume ends 9% smaller and its cell's c ends 6% shorter than in the measured structure from which it began. The calculation leaves out thermal and zero-point expansion."]}, "run_times": {"this_property": ["HSE06 single point with band energies (58 atoms, 18 k-points, bands at 6 k-points): 46 s on 32 vCPUs (Intel Xeon).", "r²SCAN single point, 2 runs (58 atoms): 9 s (80 k-points) and 13 s (18 k-points) on 16 vCPUs.", "r²SCAN single point with band energies, 3 runs (58 atoms, 18 k-points): from 13 s (bands at 107 k-points) to 44 s (bands at 59 k-points) on 16 vCPUs, summing to 76 s.", "r²SCAN+SOC single point with band energies (58 atoms, 18 k-points, with a search for the band edges over many further k-points): 13 s on 16 vCPUs (AMD EPYC).", "Together these used 54 vCPU-minutes.", "Of these, the runs added for a study of the band edges with spin–orbit coupling (methods run: r²SCAN, r²SCAN+SOC) used 30 vCPU-minutes.", "A calculation may also rest on runs that weren't added for it."]}}